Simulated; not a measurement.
{"step": "CH2CHCHCCH2* → CH2CCHCCH2* + H*", "face": "PtSi(011)", "about": "Part of a network of reactions for the thermal atomic layer deposition of PtSi on itself. The slab was cut from the crystal at rev-vdW-DF2's lattice (a = 5.657, b = 3.626, c = 5.967 Å), and is 8.2 Å thick, with its lowest 50% of atoms held and Si outermost. In rev-vdW-DF2 it had the lowest surface energy of 37 endings of 9 low-index faces that aren't polar, each in its smallest cell, at chemical potentials midway between those of the film's equilibria with its two neighbouring solids. In rev-vdW-DF2's tests of this slab with Cl, CO and an adatom, a finer k-mesh than the energies' moved an energy of adsorption by up to 0.02 eV (1.4%), and more held layers by 0.11 eV (9.7%), where the percentages are of those energies' mean size.", "method": "Plane-wave PAW DFT in our DFT code. rev-vdW-DF2 made the structures and vibrations, from starts that learned potentials proposed, and r²SCAN+rVV10, optB88-vdW and RPBE are single points on those structures. optB88-vdW is close kin to rev-vdW-DF2, so their agreement shows little, and RPBE has no dispersion, so it binds large fragments too weakly. A star marks what is adsorbed. Each fragment is alone in its cell on a clean face, where a film that grows is crowded and rough. Energies are electronic, with no zero-point energy unless they say so. The slab is Pt48Si48, with its lowest 48 atoms held, in a cell of 1.58 nm² by 25 Å, with a dipole correction. Its k-mesh is 2×2 shifted for structures and 2×2 shifted for energies, which are extrapolated from a Gaussian smearing of 0.2 eV. Each energy had a search for lower electronic states. rev-vdW-DF2's also tested for a magnet, and the other methods have spin only where it found one. Wavenumbers are with the slab held still, so by the reduced mass the stretch of a bond to one of its atoms is too low, by up to about half where that atom is much the lighter. Reactants and products are each at their lowest found, and apart, from runs that aren't among those timed here. Free molecules and solids were relaxed in rev-vdW-DF2 too, in cells and meshes of their own, and each method has one cutoff for them and the slab. Atoms count as bonded within 1.22 times the sum of their covalent radii plus 0.1 Å, and hollows of different stacking aren't told apart.", "search": "The learned potential PET-MAD began 18 scans and 40 guesses with the bonds half made, and refined the lowest, which it also tried at 24 other places. Another learned potential climbed from 32 copies of the lowest tops. DFT tried 2 of the lowest paths, and a lower one may exist. Moves between sites and conformers are taken to be faster than the step. One calculator jumped between all these structures, which is the likely cause of any warning on its trajectory's energy.", "known_errors": ["Against 15 barriers of small molecules on Ru, Rh, Ir and NiAl, derived from measurements (three are those of functionals that match molecular beams, one of them RPBE), the mean absolute error was 0.41 eV (46% of the mean size) in rev-vdW-DF2, 0.50 (55%) in r²SCAN+rVV10, 0.35 (39%) in optB88-vdW and 0.16 (18%) in RPBE. On average rev-vdW-DF2 put the 7 from the gas 0.56 eV (77%) too low, the 5 splittings on the surface 0.29 eV (31%) too low and the 3 recombinations 0.28 eV (22%) too high. In rev-vdW-DF2, 29 differences between them of over 0.2 eV (0.87 on average) were 58% off, and 86% had the right sign. So rev-vdW-DF2 missed our pass mark (0.2 eV and 25%, with differences under 50% off and 85% right in sign). RPBE met it. Trends between faces are barely tested. No measured case had a halogen, a precursor or a large ligand, or was on Mo or a silicide.", "A random 162 steps were searched again on PET-MAD alone, about three times as hard and from another seed. In rev-vdW-DF2 its top was over 0.1 eV lower (about 14% of a typical barrier) in 24, and that much higher in 11. Only 10 of the lower ones were converged saddles that lead to the products, and those were at most 0.5 eV lower.", "As a test of the program alone, VASP made r²SCAN+rVV10 single points on the same structures for 1099 steps of smaller fragments without spin. Its barriers differed from our DFT code's by a mean 0.004 eV (0.6% of their mean size), and by at most 0.03."], "outcome": "The top is a saddle that was converged on DFT's forces, with a negative curvature along its mode. DFT relaxations from its two sides gave the structures before and after it. Those could stop at 0.05 eV/Å, so either may be a shelf and no true minimum.", "top_above_the_reactants_eV": {"rev-vdW-DF2": 1.78, "r²SCAN+rVV10": 1.88, "optB88-vdW": 1.91, "RPBE": 1.98, "range": "0.20 eV, 11% of their mean size (0.13 eV without RPBE)"}, "top_above_the_free_molecule_eV": {"rev-vdW-DF2": -1.13, "r²SCAN+rVV10": -1.48, "optB88-vdW": -1.02, "RPBE": -0.02, "range": "1.46 eV, 160% of their mean size (0.46 eV without RPBE)", "signs": "too near zero to tell"}, "reaction_energy_eV": {"rev-vdW-DF2": 0.55, "r²SCAN+rVV10": 0.55, "optB88-vdW": 0.59, "RPBE": 0.74, "range": "0.19 eV, 31% of their mean size (0.04 eV without RPBE)", "signs": "agree"}, "rates": {"about": "By transition-state theory, at kT/h over the highest in free energy of the top and the two sides, with no tunnelling, diffusion or count of equivalent paths. Where two fragments meet, a constant is per site, and is to be multiplied by both coverages. The adsorbate's atoms vibrate harmonically on a rigid slab, with imaginary modes and those under 50 cm⁻¹ raised to that, which understates the entropy of what is loosely bound.", "°C": [200, 300, 400], "forward": {"rev-vdW-DF2_zero_point_change_to_the_top_eV": -0.16, "rev-vdW-DF2_prefactor_over_the_top_at_300_°C_per_s": "2.8e+12", "log10_rate_constant_per_s": {"rev-vdW-DF2": [-4.9, -1.8, 0.3], "r²SCAN+rVV10": [-6.0, -2.7, -0.4], "optB88-vdW": [-6.3, -2.9, -0.6], "RPBE": [-7.1, -3.6, -1.2], "range": [2.2, 1.8, 1.5], "range_without_RPBE": [1.4, 1.1, 0.9]}}, "backward": {"rev-vdW-DF2_zero_point_change_to_the_top_eV": -0.03, "rev-vdW-DF2_prefactor_over_the_top_at_300_°C_per_s": "9.5e+12", "log10_rate_constant_per_s": {"rev-vdW-DF2": [0.2, 2.4, 4.0], "r²SCAN+rVV10": [-0.9, 1.5, 3.3], "optB88-vdW": [-0.8, 1.7, 3.4], "RPBE": [0.1, 2.4, 4.0], "range": [1.1, 0.9, 0.7], "range_without_RPBE": [1.1, 0.9, 0.7]}}, "from_the_gas": {"about": "Of an ideal gas that is trapped at every collision, and then either leaves or takes this step, on 15 sites a nm².", "collisions_per_site_and_s_at_10_Pa": [9900.0, 9000.0, 8300.0], "log10_chance_per_collision": {"rev-vdW-DF2": [0.0, 0.0, 0.0], "r²SCAN+rVV10": [0.0, 0.0, 0.0], "optB88-vdW": [0.0, 0.0, 0.0], "RPBE": [-5.4, -5.5, -5.5], "range": [5.4, 5.5, 5.5], "range_without_RPBE": [0.0, 0.0, 0.0]}}}, "in_rev-vdW-DF2": {"apart": {"CH2CHCHCCH2*": "C to 1 Si (×2)", "CH2CCHCCH2*": "C to 1 Si (×2); C to 1 Pt", "H*": "H to 1 Si"}, "along_the_path": {"before": {"eV_against_the_top_on_the_structures_mesh": -1.61, "parting_C7–H8_Å": 1.1, "bonded": "C to 1 Si (×2)"}, "top": {"eV_against_the_top_on_the_structures_mesh": 0.0, "parting_C7–H8_Å": 1.85, "bonded": "C to 1 Si (×2); C to 1 Pt and 1 Si; H to 1 Pt"}, "after": {"eV_against_the_top_on_the_structures_mesh": -0.15, "parting_C7–H8_Å": 2.47, "bonded": "C to 1 Si (×2); C to 1 Pt and 1 Si; H to 2 Pt"}}, "at_the_top": {"bonds_to_the_slab_Å": {"C4–Si(s)": [1.88], "C7–Pt(s)": [2.22], "C7–Si(s)": [2.42], "H8–Pt(s)": [1.63], "C9–Si(s)": [1.93]}, "own_bonds_Å": {"C1–C4": 1.35, "C4–C5": 1.45, "C5–C7": 1.35, "C7–C9": 1.47}, "bader_charge_e": -1.22, "bader_charges_e": {"C1": -0.04, "C4": -0.67, "C5": 0.01, "C7": -0.18, "C9": -0.57}, "work_function_eV": {"clean": 5.07, "with_it": 4.62}, "d_band_centre_of_the_bonded_atoms_when_clean_eV": -3.52, "largest_move_of_a_slab_atom_Å": 0.35, "wavenumbers_cm-1": "578i 63 132 162 225 262 363 394 450 478 513 546 574 640 754 816 900 938 1031 1034 1053 1203 1214 1384 1396 1556 1573 1932 2935 2987 3004 3025 3111", "structure_Å": "C1 0.00 0.00 2.56; H2 -0.91 -0.41 2.13; H3 0.03 0.09 3.65; C4 1.04 0.38 1.80; C5 2.24 1.03 2.28; H6 2.23 1.49 3.28; C7 3.34 1.26 1.52; H8 4.17 -0.11 0.60; C9 4.29 2.37 1.70; H10 5.35 2.10 1.59; H11 4.13 2.99 2.59; Si(s) 1.06 0.33 -0.08; Pt(s) 3.44 0.67 -0.62; Si(s) 3.76 3.08 -0.01"}}, "notes": ["No barrier was sought between the gas and its adsorbed state."], "run_times": ["a search for a fragment's poses with the learned potential PET-MAD (107 atoms): 625 s on 16 vCPUs (AMD EPYC).", "a search for a step's saddles with the learned potential PET-MAD (107 atoms): 778 s on 16 vCPUs (AMD EPYC).", "rev-vdW-DF2 search for a saddle and its ends in our DFT code, with the learned potential PET-MAD choosing the steps (107 atoms): 1,044 s on 16 vCPUs (AMD EPYC).", "rev-vdW-DF2 relaxation of a slab in our DFT code (96 atoms): 43 s on 16 vCPUs (AMD EPYC).", "rev-vdW-DF2 single point on a slab in our DFT code, with a search for lower electronic states, 3 runs (96 to 107 atoms): 25 to 418 s each on 16 vCPUs (AMD EPYC).", "r²SCAN+rVV10 single point on a slab in our DFT code, with a search for lower electronic states, 2 runs (96 to 107 atoms): 137 to 216 s each on 16 vCPUs (AMD EPYC).", "optB88-vdW single point on a slab in our DFT code, with a search for lower electronic states, 2 runs (96 to 107 atoms): 42 to 58 s each on 16 vCPUs (AMD EPYC).", "RPBE single point on a slab in our DFT code, with a search for lower electronic states, 2 runs (96 to 107 atoms): 25 to 41 s each on 16 vCPUs (AMD EPYC).", "searches for saddles and their ends with a learned potential, and not DFT (107 atoms): 26 s on one shared H100.", "rev-vdW-DF2 force constants of an adsorbate by finite differences in our DFT code, 2 runs (107 atoms): 953 to 1,159 s each on 16 vCPUs (AMD EPYC)."]}